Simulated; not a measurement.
{"formula": "C13H13ClN2O", "space_group": "P-1", "property": "Bader charges", "method": {"name": "r²SCAN+rVV10, with Bader's analysis of the density", "program": "our DFT code", "known_error": "In our tests on over 100 crystals, our DFT code's and VASP's mean charges of an element differed by 0.01 e in the median, and by about 0.3 e at most, in perchlorates, where our DFT code's match a calculation with all the electrons."}, "notes": ["Sites are numbered by element in the order of the structure's list, and are given only where an element's atoms differ by 0.05 e or more.", "A Bader charge is not an oxidation state: in a salt it's usually smaller, and in an alloy it also counts how the atoms share the space.", "Our own script averages the atoms' charges, and gives any maximum of the density on a bond between two like atoms of a non-metal or metalloid to those atoms."], "caution": "The crystal's structure or ground state is in some doubt; see the notes after the results.", "values": {"mean_charges_e": {"C": 0.12, "H": 0.23, "O": -1.22, "N": -1.33, "Cl": -0.76}, "charges_of_unlike_sites_e": {"C1": -0.04, "C2": -0.01, "C3": -0.03, "C4": 0.02, "C5": -0.05, "C6": 1.07, "C7": -0.01, "C8": 0.02, "C9": 0.32, "C10": 0.31, "C11": 0.05, "C12": 0.0, "C13": -0.03, "H1": 0.07, "H2": 0.49, "H3": 0.07, "H4": 0.08, "H5": 0.49, "H6": 0.11, "H7": 0.59, "H8": 0.12, "H9": 0.09, "H10": 0.09, "H11": 0.59, "H12": 0.14, "H13": 0.1}, "mean_basin_volumes_Å3": {"C": 10.0, "H": 4.8, "O": 20.1, "N": 13.6, "Cl": 33.0}}, "structure": {"cell": {"a": 7.29, "b": 9.248, "c": 9.479, "alpha": 112.89, "beta": 106.2, "gamma": 97.26}, "sites": [["C", "2i", 0.0114, 0.0183, 0.2182], ["C", "2i", 0.0309, 0.8407, 0.7798], ["C", "2i", 0.0416, 0.3047, 0.3678], ["C", "2i", 0.129, 0.0173, 0.3644], ["C", "2i", 0.1562, 0.3077, 0.5112], ["C", "2i", 0.1778, 0.873, 0.3642], ["C", "2i", 0.204, 0.1644, 0.513], ["C", "2i", 0.326, 0.1645, 0.6564], ["C", "2i", 0.3443, 0.7376, 0.5112], ["C", "2i", 0.3738, 0.0251, 0.6557], ["C", "2i", 0.46, 0.738, 0.6501], ["C", "2i", 0.4607, 0.1166, 0.201], ["C", "2i", 0.4966, 0.0223, 0.7997], ["H", "2i", 0.0044, 0.4135, 0.3646], ["H", "2i", 0.0044, 0.7208, 0.1256], ["H", "2i", 0.0469, 0.0921, 0.8967], ["H", "2i", 0.1205, 0.8386, 0.891], ["H", "2i", 0.1636, 0.6334, 0.2129], ["H", "2i", 0.2114, 0.4181, 0.6264], ["H", "2i", 0.2829, 0.5474, 0.9558], ["H", "2i", 0.2856, 0.6278, 0.397], ["H", "2i", 0.386, 0.275, 0.7709], ["H", "2i", 0.3671, 0.1187, 0.0912], ["H", "2i", 0.4432, 0.5996, 0.8963], ["H", "2i", 0.4442, 0.8619, 0.0907], ["H", "2i", 0.4926, 0.6258, 0.6461], ["O", "2i", 0.3112, 0.6078, 0.8967], ["N", "2i", 0.1101, 0.733, 0.2289], ["N", "2i", 0.2983, 0.8785, 0.5087], ["Cl", "2i", 0.2577, 0.4134, 0.1066]], "relaxed_in": "r²SCAN+rVV10", "starting_structure": "a measured one from the Crystallography Open Database"}, "ground_state": {"method": "r²SCAN+rVV10", "program": "our DFT code", "energy_above_hull_meV_per_atom": 169, "magnetic_order": "none"}, "notes_on_the_results": {"notes": ["The remaining notes are on the crystal's structure and ground state.", "In our tests on crystals of molecules, so narrow a gap in r²SCAN+rVV10 was typically 25 to 40% narrower than HSE06's, which may itself be too narrow."]}, "run_times": {"this_property": ["Our DFT code, r²SCAN+rVV10 single point with Bader charges (60 atoms, 80 k-points): 50 s on 16 vCPUs (Intel Xeon)."]}}